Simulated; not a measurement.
{"formula": "Sr2RuIrO6", "space_group": "R-3", "property": "dielectric response", "method": {"name": "PBEsol+U (U = 2.5 eV on Ir and 3.5 eV on Ru) perturbation theory, at 0 K, in its magnetic order", "program": "dft", "known_error": "In our tests of PBEsol on magnetic insulators, nearly all with a U, the electronic permittivity was typically 17% above the measured one (17 crystals, whose mean errors ran from 5 to 40%), and the static one typically 15% off, mostly too high, and at worst by about 43% (19, many measured at room temperature), but no tested crystal had a moment on a 4d or 5d metal."}, "notes": ["The indices and the reflectance, at normal incidence, hold well below the gap and above the vibrations, and the polarisability is by Clausius and Mossotti's relation. A single permittivity is a mean over directions, and the single index and the reflectance follow from the mean electronic permittivity. The principal indices are listed lowest first, and the birefringence is their spread.", "Tensors have x along a and y in the plane of a and b, and a Born tensor is that of the atom at its site's listed position, with a row for each direction of the field.", "The listed frequencies are harmonic, at Γ and transverse, with each degenerate set given once. Stability away from Γ wasn't calculated.", "The remaining notes are on the crystal's structure and ground state.", "The magnetic orders were compared without spin–orbit coupling, which is strong on Ru and Ir, and can change which is lowest.", "r²SCAN can choose the wrong magnetic order, or give one to a crystal that really has none."], "caution": "Some of these results are doubtful; see the notes after them.", "values": {"static_permittivity": 44.9, "electronic_permittivity": 25.1, "ionic_permittivity": 19.8, "refractive_index": 5.01, "principal_refractive_indices": [4.812, 5.107, 5.107], "birefringence": 0.296, "reflectance_below_the_gap": 0.445, "electronic_polarisability_Å3_per_formula_unit": 25.5, "static_permittivity_tensor": [[43.6, 0, 0], [0, 43.6, 0], [0, 0, 47.5]], "electronic_permittivity_tensor": [[26.1, 0, 0], [0, 26.1, 0], [0, 0, 23.2]], "born_charges_e": [{"site": "Sr", "mean": 2.65, "tensor": [[2.66, 0.08, 0], [-0.08, 2.66, 0], [0, 0, 2.61]]}, {"site": "Ru", "mean": 11.45, "tensor": [[11.68, 3.78, 0], [-3.78, 11.68, 0], [0, 0, 10.99]]}, {"site": "Ir", "mean": 0.31, "tensor": [[0.39, 1.66, 0], [-1.66, 0.39, 0], [0, 0, 0.15]]}, {"site": "O", "mean": -2.84, "tensor": [[-3.0, -2.21, 1.72], [-0.35, -2.8, 0.73], [1.18, 1.78, -2.73]]}], "infrared_active_frequencies_cm-1": [119, 143, 213, 214, 265, 270, 370, 385, 552, 581], "permittivity_that_each_adds": [3.56, 2.01, 0.41, 0.38, 1.76, 2.07, 4.82, 0.36, 1.72, 2.7], "other_optical_frequencies_cm-1": [77, 124, 173, 288, 295, 372, 656, 662], "highest_polar_longitudinal_frequency_cm-1": 633}, "structure": {"cell": {"a": 5.638, "c": 13.304}, "sites": [["Sr", "6c", 0, 0, 0.2506], ["Ru", "3a", 0, 0, 0], ["Ir", "3b", 0, 0, 0.5], ["O", "18f", 0.0054, 0.4385, 0.7496]], "relaxed_in": "r²SCAN", "starting_structure": "a calculated one from the Alexandria database"}, "ground_state": {"method": "r²SCAN", "program": "dft", "energy_above_hull_meV_per_atom": 26, "magnetic_order": "ferromagnetic"}, "notes_on_the_results": {"notes": ["In r²SCAN the gap is under 0.3 eV, so the crystal was relaxed again in PBEsol+U, with a U of 2.5 eV on Ir and 3.5 eV on Ru. These results are for that crystal, and the structure that is given is the one from which it began. The new cell is 1.4% smaller, and its gap on the k-mesh is 0.24 eV.", "The k-mesh may be coarse for the vibrations. It wasn't refined further, since a small error in their forces would change the static permittivity by under 4%.", "The least direct gap is only 0.35 eV in PBEsol+U, whose gaps are usually too narrow, so the electronic permittivity and the figures that grow with it may be too large. In our tests r²SCAN's ε∞ was 7% above measurement in GaAs, but 29% in Cu₂O, whose band edge has d states.", "Of the 19.8 that the ions add to the mean permittivity, 4.82 comes from the vibration at 370 cm⁻¹ (kinetic energy 86% O), 3.56 from that at 119 cm⁻¹ (68% Sr, 15% Ir and 13% O) and 2.70 from that at 581 cm⁻¹ (94% O). The polar vibrations' mean frequency, weighted by what each adds and taken over inverse squares, is 205 cm⁻¹.", "The lowest optical vibration's kinetic energy is 81% O and 19% Sr, and the highest one's 100% O.", "Spin–orbit coupling closes the gap in r²SCAN, so these values, which leave it out, may be far off.", "With so narrow a gap the electronic permittivity can be far off.", "The structure's symmetry forbids piezoelectricity.", "A separate calculation in HSE06, on the structure that is given, gave a mean electronic permittivity of 14.54. HSE06 was usually the nearer to measurement in our tests on magnets, so this record's electronic permittivity and indices may be too high by more than its known error says. But with so narrow a gap HSE06's can be far off too.", "The remaining notes are on the crystal's structure and ground state.", "Without a U, the gap in r²SCAN of a compound with moments on an open d shell can be several times too narrow."]}, "run_times": {"this_property": ["PBEsol+U single point, 16 runs (10 atoms, spin-polarised): from 6 s (50 k-points, light settings) to 28 s (400 k-points) on 4 vCPUs (Intel Xeon), summing to 4.7 min.", "PBEsol+U search for the lowest filling of the orbitals, 2 runs (10 atoms, 3×3×3 k-mesh, spin-polarised, light settings): 5 to 8 s each on 4 vCPUs (Intel Xeon).", "PBEsol+U relaxation (10 atoms, 162 k-points, spin-polarised, 5 steps): 13 s on 16 vCPUs (Intel Xeon).", "PBEsol+U single point with band energies (10 atoms, 7×7×7 k-mesh, bands at 175 k-points, spin-polarised): 18 s on 16 vCPUs (Intel Xeon).", "PBEsol+U single point with band energies, 2 runs (10 atoms, 7×7×7 k-mesh, spin-polarised): 19 s (bands at 15 k-points) and 23 s (bands at 41 k-points) on 4 vCPUs (Intel Xeon).", "PBEsol+U DFPT Γ-point phonons, permittivity and Born charges with their ground state (10 atoms, 7×7×7 k-mesh, 12×12×12 non-uniform k-mesh for the field's response in a reduced basis, spin-polarised): 7.6 min on 16 vCPUs (Intel Xeon).", "Together these used 2.5 vCPU-hours."]}}